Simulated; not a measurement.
{"film": "amorphous In–Zn oxide (In:Zn = 1:1)", "defect": "none", "method": "Plane-wave PAW DFT in VASP 6.6.1, with the potentials In_d, Ga_d_GW, Zn, O and H, at 450 eV, in a periodic amorphous cell of about 72 metal atoms, made self-consistent at the one k-point (¼, ¼, ¼). Each run begins with a rough one in PBEsol, which in a charged cell gives a BRMIX warning, as it starts from neutral atoms. Every run is a single point at a structure that r²SCAN relaxed in our DFT code, in a cell that a learned potential had quenched. r²SCAN and LAK are meta-GGAs, and HSE06 is a screened hybrid. A quadrupole coupling, as NMR sees it, is C_Q = eQV_zz/h, where V_zz is the largest principal value in size of the electric field gradient at the nucleus, with the atoms at rest and no spin. η is that tensor's asymmetry, from 0 to 1, and near 1 the sign of C_Q means little. Q is 2.85783 for ²H, −25.58 for ¹⁷O, 772 for ¹¹⁵In, 107 for ⁷¹Ga and 122 for ⁶⁷Zn, in mb (Pyykkö, Mol. Phys. 116, 1328, 2018), the last good to 8%. The cores are frozen, so their polarisation is left out. Semicore r²SCAN frees the s and p shells under the metals' d shells, with their _sv_GW potentials at 520 eV. In, Ga and Zn count as bonded to O within 2.65, 2.35 and 2.5 Å, and to H within 2.45, 2.2 and 2.25, and H to O within 1.3.", "film's_making": "The film is modelled by 7 cubic, periodic and stoichiometric cells of 162 atoms, with no surface and no hydrogen of their own. A learned potential cooled each from a melt, at 10 K/ps from 1,900 to 700 K, at no pressure. 5 more of this film's cells were dropped for beginning to crystallise. r²SCAN relaxed the cells to zero pressure, though a cube keeps a shear stress of about 1 GPa, and aged them: it put a vacancy (neutral, and +2) or a proton at each O, or a hydride beside each metal atom, relaxed, undid that and relaxed again, and kept any form that was over 0.04 eV lower with no O–O or metal–metal bond. A wider search can still find lower ones. A sputtered or ALD film isn't made so, and its structure may differ.", "known_errors": "Against PySCF's r²SCAN with all electrons in 11 small molecules, the gradients at In, Ga and Zn were on average 10 to 12% too small with the usual potentials, and 2 to 4% with semicore ones, which free the next s and p shells. With either they were about 4% too small at O, and 3% too large at H. In four cells of amorphous InGaZnO₄, semicore potentials raised In's by 10%, Ga's by 9% and Zn's by 4%. No value here is corrected for that. In five defects' cells with the usual potentials, a cutoff of 600 eV or four k-points moved an element's in r²SCAN by under 1% on average. No larger cell was tried, and no second code has repeated a film.", "lab_check": "Against seven measured couplings of Zn, Ga and O in crystalline oxides and hydroxides, r²SCAN's median miss was 20%, which misses our bar of 15%, LAK's 20% and HSE06's 18%. r²SCAN's were 20 to 26% too small at three Ga, 43% at the one Zn, and up to 17% too large at three O. With semicore potentials, which we tried afterwards, its median miss was 18%. We found none at In or H, or in a film.", "series": "Quadrupole couplings: perfect cells of amorphous In–Zn oxide (In:Zn = 1:1)", "cell": {"name": "cell 4", "atoms": "In36 Zn36 O90", "side_Å": 12.76, "film's_density_g/cm³": 6.32}, "¹¹⁵In": {"columns": "the atom (and its neighbours), its shortest and longest bonds in Å, C_Q in MHz in r²SCAN, LAK, HSE06 and semicore r²SCAN, and η in r²SCAN", "rows": ["0 (5 O) 2.13 2.22 244 241 258 261 0.62", "1 (6 O) 2.05 2.42 -199 -199 -207 -203 0.71", "2 (5 O) 2.07 2.25 180 178 191 199 0.50", "3 (6 O) 2.07 2.39 -258 -256 -271 -282 0.74", "4 (6 O) 2.11 2.34 -112 -111 -117 -118 0.65", "5 (6 O) 2.14 2.32 -100 -99 -104 -107 0.78", "6 (6 O) 2.15 2.31 104 102 110 116 0.04", "7 (6 O) 2.08 2.41 244 243 254 257 0.33", "8 (6 O) 2.05 2.26 -193 -194 -200 -202 0.65", "9 (6 O) 2.10 2.43 -177 -176 -185 -181 0.73", "10 (5 O) 2.08 2.22 359 354 378 396 0.05", "11 (6 O) 2.14 2.28 128 126 135 150 0.52", "12 (5 O) 2.04 2.26 115 114 121 113 0.70", "13 (5 O) 2.05 2.23 403 400 426 434 0.19", "14 (5 O) 2.01 2.36 -411 -408 -434 -434 0.67", "15 (5 O) 2.05 2.36 274 270 287 292 0.50", "16 (6 O) 2.04 2.49 -350 -349 -368 -349 0.71", "17 (6 O) 2.09 2.32 -127 -126 -135 -136 0.27", "18 (6 O) 2.09 2.33 -239 -237 -253 -260 0.51", "19 (6 O) 2.12 2.28 149 147 157 156 0.56", "20 (5 O) 2.07 2.29 -188 -188 -198 -199 0.57", "21 (5 O) 2.06 2.21 201 200 211 221 0.84", "22 (5 O) 2.05 2.25 138 136 147 149 0.63", "23 (6 O) 2.10 2.47 178 178 186 192 0.36", "24 (6 O) 2.11 2.35 -129 -127 -134 -145 0.23", "25 (6 O) 2.12 2.34 171 170 180 177 0.67", "26 (6 O) 2.02 2.41 -338 -337 -357 -354 0.62", "27 (6 O) 2.13 2.28 -90 -89 94 -93 0.99", "28 (6 O) 2.10 2.26 137 137 145 151 0.49", "29 (6 O) 2.12 2.55 -165 -162 -174 -179 0.77", "30 (6 O) 2.12 2.34 197 196 207 206 0.91", "31 (5 O) 2.11 2.24 178 175 187 187 0.51", "32 (5 O) 2.06 2.31 201 198 211 219 0.79", "33 (5 O) 2.07 2.30 -200 -200 -211 -220 0.90", "34 (6 O) 2.10 2.31 257 253 271 273 0.48", "35 (6 O) 2.12 2.30 -140 -139 -146 -153 0.58"], "mean_size_of_C_Q_MHz": {"all": {"r²SCAN": 202, "LAK": 200, "HSE06": 213, "semicore r²SCAN": 216}, "the 13 with 5 O": {"r²SCAN": 238, "LAK": 236, "HSE06": 251, "semicore r²SCAN": 255}, "the 23 with 6 O": {"r²SCAN": 182, "LAK": 181, "HSE06": 191, "semicore r²SCAN": 193}}}, "⁶⁷Zn": {"columns": "the atom (and its neighbours), its shortest and longest bonds in Å, C_Q in MHz in r²SCAN, LAK, HSE06 and semicore r²SCAN, and η in r²SCAN", "rows": ["36 (4 O) 1.95 2.04 27.8 28.2 28.1 29.0 0.48", "37 (4 O) 1.91 2.07 17.8 18.2 18.3 -17.8 0.95", "38 (4 O) 1.91 2.07 20.6 20.9 21.2 21.3 0.74", "39 (4 O) 1.90 2.07 16.6 17.0 16.8 16.9 0.80", "40 (4 O) 1.91 2.10 27.2 27.7 27.6 28.0 0.31", "41 (4 O) 1.89 2.01 25.9 26.3 26.3 25.6 0.46", "42 (4 O) 1.95 2.27 27.1 27.7 27.6 28.2 0.42", "43 (4 O) 1.94 2.07 13.0 13.3 13.2 13.8 0.51", "44 (4 O) 1.90 2.00 -13.4 -13.6 -14.0 -13.8 0.75", "45 (5 O) 1.97 2.37 13.0 13.4 13.3 14.2 0.34", "46 (4 O) 1.91 2.06 22.3 22.8 22.7 23.3 0.61", "47 (4 O) 1.88 2.06 -30.8 -30.9 -32.5 -31.8 0.18", "48 (4 O) 1.87 2.17 23.2 23.7 23.8 23.8 0.94", "49 (4 O) 1.96 2.06 34.6 35.4 34.7 37.2 0.33", "50 (4 O) 1.95 2.01 25.1 25.6 25.3 26.3 0.03", "51 (4 O) 1.93 2.15 14.7 14.8 15.0 14.8 0.62", "52 (4 O) 1.90 2.01 25.0 25.3 25.3 25.5 0.08", "53 (4 O) 1.92 2.12 23.1 23.6 23.5 23.8 0.73", "54 (4 O) 1.89 2.05 27.0 27.5 27.4 28.2 0.52", "55 (5 O) 1.91 2.50 -24.5 -25.0 -25.3 -26.2 0.86", "56 (4 O) 1.94 2.02 -14.4 -14.6 -15.0 -15.2 0.63", "57 (4 O) 1.87 2.09 28.5 29.1 29.1 29.4 0.72", "58 (4 O) 1.98 2.00 -10.5 -10.7 -11.2 -11.0 0.79", "59 (4 O) 1.94 2.04 15.6 16.1 16.0 15.9 0.83", "60 (4 O) 1.91 1.99 10.8 11.1 11.1 10.4 0.90", "61 (5 O) 1.94 2.48 15.6 16.0 15.8 17.4 0.63", "62 (5 O) 1.97 2.26 28.3 29.0 28.5 29.5 0.45", "63 (4 O) 1.97 2.05 12.8 13.1 13.2 -13.5 0.96", "64 (4 O) 1.92 2.09 -23.1 -23.5 -24.4 -23.7 0.53", "65 (4 O) 1.92 2.16 26.3 26.9 26.8 26.4 0.52", "66 (4 O) 1.93 2.06 25.4 25.9 25.6 26.6 0.42", "67 (4 O) 1.97 2.02 32.0 32.6 32.2 33.0 0.21", "68 (4 O) 1.93 1.98 18.0 18.3 18.7 17.3 0.51", "69 (4 O) 1.91 1.97 23.9 24.2 24.4 24.6 0.77", "70 (4 O) 1.90 2.09 -24.1 -24.4 -25.4 -25.2 0.44", "71 (4 O) 1.91 2.09 16.4 16.7 16.8 17.1 0.33"], "mean_size_of_C_Q_MHz": {"all": {"r²SCAN": 21.6, "LAK": 22.0, "HSE06": 22.1, "semicore r²SCAN": 22.4}, "the 32 with 4 O": {"r²SCAN": 21.8, "LAK": 22.2, "HSE06": 22.3, "semicore r²SCAN": 22.4}, "the 4 with 5 O": {"r²SCAN": 20.4, "LAK": 20.8, "HSE06": 20.7, "semicore r²SCAN": 21.8}}}, "¹⁷O": {"columns": "the atom (and its neighbours), its shortest and longest bonds in Å, C_Q in MHz in r²SCAN, LAK, HSE06 and semicore r²SCAN, and η in r²SCAN", "rows": ["72 (In3Zn) 1.92 2.41 3.34 3.06 3.55 3.35 0.07", "73 (In2Zn2) 1.95 2.19 -2.77 -2.63 -2.89 -2.75 0.49", "74 (In2Zn2) 1.93 2.27 -1.00 -1.02 -1.10 -1.01 0.66", "75 (Zn4) 1.92 1.99 -1.12 -1.09 -1.16 -1.11 0.66", "76 (In2Zn2) 1.90 2.21 -0.84 -0.83 -0.86 -0.85 0.11", "77 (In3Zn) 1.92 2.26 -1.72 -1.58 -1.87 -1.72 0.91", "78 (InZn3) 1.94 2.17 3.62 3.36 3.78 3.61 0.58", "79 (In3Zn) 2.05 2.28 -1.37 -1.28 -1.44 -1.36 0.73", "80 (In4) 2.16 2.35 1.82 1.74 1.87 1.81 0.48", "81 (InZn3) 1.94 2.28 -1.65 -1.51 -1.75 -1.65 0.20", "82 (InZn3) 1.98 2.09 3.20 3.03 -3.38 3.18 0.99", "83 (In2Zn) 1.87 2.13 3.13 2.88 3.33 3.13 0.09", "84 (In2Zn) 1.93 2.10 4.87 4.47 5.19 4.87 0.30", "85 (In2Zn2) 2.07 2.18 -3.44 -3.26 -3.67 -3.44 0.86", "86 (In3Zn) 2.09 2.22 -2.04 -1.93 -2.16 -2.04 0.41", "87 (InZn3) 1.95 2.48 4.19 -3.86 4.42 4.19 0.97", "88 (In2Zn) 1.91 2.10 3.95 3.57 4.17 3.94 0.15", "89 (In3Zn) 1.94 2.21 -2.38 -2.29 -2.42 -2.37 0.50", "90 (In4) 2.09 2.25 1.95 1.91 2.02 1.94 0.92", "91 (In2Zn3) 1.93 2.55 -2.67 -2.62 -2.74 -2.66 0.26", "92 (In3) 2.03 2.11 5.04 4.71 5.29 5.02 0.20", "93 (In4) 2.07 2.36 2.97 2.77 3.17 2.97 0.20", "94 (In3Zn) 2.07 2.23 3.27 3.16 3.35 3.26 0.44", "95 (In4) 2.12 2.32 -1.62 -1.55 -1.71 -1.62 0.72", "96 (Zn4) 1.89 2.04 -2.55 -2.41 -2.64 -2.54 0.73", "97 (In3Zn) 2.07 2.34 2.47 2.31 2.63 2.47 0.30", "98 (In2Zn2) 2.01 2.21 -1.07 -1.04 -1.11 -1.07 0.77", "99 (In3) 2.01 2.12 4.69 4.40 4.92 4.67 0.38", "100 (In2Zn2) 2.02 2.18 -2.37 -2.17 -2.58 -2.37 0.22", "101 (In4) 2.11 2.27 1.13 0.94 1.27 1.12 0.49", "102 (In4) 2.12 2.28 1.41 1.31 1.53 1.42 0.51", "103 (InZn3) 1.94 2.23 1.99 -1.85 2.06 1.98 0.95", "104 (In3Zn) 1.94 2.25 1.93 1.72 2.02 1.90 0.01", "105 (In2Zn2) 1.97 2.15 3.08 2.93 3.22 3.08 0.95", "106 (In2Zn) 2.00 2.14 4.74 4.36 5.04 4.74 0.18", "107 (In2Zn2) 1.99 2.16 3.48 3.25 3.69 3.47 0.25", "108 (In3Zn) 1.91 2.26 2.06 2.05 2.08 2.05 0.16", "109 (In4) 2.09 2.26 -3.15 -3.05 -3.27 -3.10 0.38", "110 (In3Zn) 1.97 2.30 -1.81 -1.72 1.98 -1.80 1.00", "111 (In3) 2.05 2.12 5.42 5.02 5.74 5.41 0.49", "112 (In4) 2.10 2.26 2.55 2.38 2.73 2.55 0.72", "113 (In2Zn2) 1.94 2.36 -1.64 1.53 -1.80 -1.64 0.89", "114 (InZn2) 1.90 2.16 -2.74 -2.58 -2.92 -2.74 0.66", "115 (InZn2) 1.90 2.08 4.20 3.89 4.40 4.20 0.50", "116 (In3Zn) 2.00 2.26 -1.23 -1.15 -1.29 -1.22 0.56", "117 (InZn2) 1.91 2.16 3.86 3.59 4.05 3.87 0.58", "118 (InZn2) 1.87 2.10 4.17 3.86 4.40 4.18 0.70", "119 (In3Zn) 2.05 2.39 2.49 2.33 2.54 2.48 0.25", "120 (InZn3) 1.91 2.23 2.97 2.83 3.05 2.96 0.24", "121 (In2Zn2) 1.95 2.18 -1.51 -1.47 -1.57 -1.52 0.96", "122 (In3) 2.11 2.22 3.05 2.90 3.17 3.05 0.79", "123 (In3Zn) 2.04 2.41 -1.42 -1.35 -1.59 -1.43 0.69", "124 (In2Zn2) 1.97 2.23 -2.09 -1.97 -2.25 -2.08 0.07", "125 (In4) 2.13 2.43 -2.59 -2.40 -2.76 -2.58 0.69", "126 (In4) 2.08 2.33 -2.26 -2.03 -2.43 -2.25 0.59", "127 (In3Zn) 1.96 2.34 2.88 2.77 2.98 2.87 0.32", "128 (In2Zn2) 2.00 2.25 -1.11 -1.00 -1.18 -1.08 0.81", "129 (In2Zn2) 2.04 2.27 -1.87 -1.84 -1.79 -1.84 0.79", "130 (InZn3) 1.95 2.16 2.98 2.80 3.10 2.97 0.53", "131 (In2Zn3) 1.97 2.37 -1.66 -1.59 -1.71 -1.65 0.42", "132 (In2Zn2) 1.93 2.24 -1.74 -1.61 -1.92 -1.75 0.28", "133 (In3Zn) 2.02 2.20 -1.32 -1.22 -1.48 -1.31 0.45", "134 (In3Zn) 2.15 2.22 1.64 1.55 1.69 1.63 0.39", "135 (InZn3) 1.89 2.26 -2.23 -2.17 -2.27 -2.22 0.87", "136 (InZn3) 1.95 2.13 -2.75 -2.56 -2.93 -2.74 0.95", "137 (In2Zn2) 2.04 2.10 2.99 2.80 3.13 2.98 0.92", "138 (In2Zn2) 1.95 2.28 1.84 -1.78 1.90 1.83 0.97", "139 (In2Zn3) 1.95 2.50 3.04 2.85 3.18 3.04 0.81", "140 (InZn3) 1.91 2.21 2.26 2.18 2.35 2.24 0.26", "141 (InZn3) 1.88 2.25 -2.03 -1.89 -2.20 -2.01 0.50", "142 (In3Zn) 1.93 2.19 -2.41 -2.36 -2.48 -2.39 0.71", "143 (In3Zn) 1.89 2.39 2.35 2.17 2.51 2.36 0.88", "144 (In3Zn) 1.90 2.21 -1.59 -1.55 -1.61 -1.58 0.27", "145 (InZn3) 2.00 2.08 3.49 3.35 3.58 3.47 0.39", "146 (In3Zn) 1.98 2.34 2.81 2.61 2.95 2.78 0.52", "147 (In2Zn2) 2.03 2.22 1.87 1.75 2.00 1.86 0.34", "148 (In3Zn2) 2.16 2.40 -1.72 -1.63 -1.87 -1.72 0.90", "149 (In2Zn2) 1.97 2.30 2.09 1.95 2.19 2.08 0.62", "150 (In3Zn) 2.12 2.32 2.98 2.79 3.15 2.98 0.63", "151 (In2Zn2) 1.95 2.49 -2.98 -2.73 -3.13 -2.98 0.82", "152 (In2Zn2) 2.00 2.15 2.28 2.17 2.42 2.29 0.75", "153 (InZn3) 1.95 2.11 -2.52 -2.41 -2.61 -2.51 0.87", "154 (InZn2) 1.93 2.04 3.93 3.52 4.19 3.93 0.21", "155 (In3Zn) 1.90 2.32 -2.69 -2.58 -2.81 -2.68 0.47", "156 (InZn3) 1.95 2.42 3.94 3.67 4.11 3.93 0.96", "157 (In2Zn2) 2.00 2.29 -2.56 -2.47 -2.69 -2.53 0.74", "158 (In3Zn) 2.09 2.34 3.46 3.17 3.70 3.47 0.29", "159 (InZn3) 1.95 2.28 -2.26 -2.17 -2.34 -2.24 0.43", "160 (In2Zn2) 1.89 2.15 1.60 1.41 1.75 1.61 0.23", "161 (InZn3) 1.92 2.21 2.73 2.62 2.82 2.73 0.19"], "mean_size_of_C_Q_MHz": {"all": {"r²SCAN": 2.56, "LAK": 2.41, "HSE06": 2.7, "semicore r²SCAN": 2.56}, "the 13 with 3 metals": {"r²SCAN": 4.14, "LAK": 3.83, "HSE06": 4.37, "semicore r²SCAN": 4.13}, "the 73 with 4 metals": {"r²SCAN": 2.3, "LAK": 2.17, "HSE06": 2.42, "semicore r²SCAN": 2.29}, "the 4 with 5 metals": {"r²SCAN": 2.27, "LAK": 2.17, "HSE06": 2.37, "semicore r²SCAN": 2.27}}}, "run_times": ["r²SCAN ground state, with core levels and field gradients, in VASP (162 atoms): 439 s on 16 vCPUs (Intel Xeon).", "LAK ground state, with core levels and field gradients, in VASP (162 atoms): 811 s on 16 vCPUs (AMD EPYC).", "HSE06 ground state, with core levels and field gradients, in VASP (162 atoms): 3,353 s on 16 vCPUs (Intel Xeon).", "semicore r²SCAN ground state, with core levels and field gradients, in VASP (162 atoms): 2,321 s on 16 vCPUs (AMD EPYC)."]}